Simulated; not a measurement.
{"formula": "K2PdS2", "space_group": "Immm", "property": "surface energy and band edges", "of": {"face": "(0 0 1)", "termination": "K, with PdS2 at 1.79 Å beneath it as cut"}, "method": {"name": "r²SCAN on a slab, with HSE06 for the band edges that are marked so", "program": "dft", "known_error": "In our tests on ten faces, ionisation energies were on average 0.4 eV off in HSE06 and 0.8 in r²SCAN, and up to 1.1 and 1.7 too low (MgO), and seven faces' affinities 0.3 and 0.4 eV off on average, and up to 0.9 and 1.2; the surface energy is untested."}, "notes": ["The band edges are the crystal's own, and leave out the face's states in the gap.", "The cut breaks 15.5 K–S (3.28 Å) bonds per nm², for the two new faces together.", "The slab is bare and stoichiometric. A learned potential (PET-OMat) chose its cut and starting positions, from which r²SCAN relaxed it, with its middle held. A reconstruction may have been missed.", "The remaining notes are on the crystal's structure and ground state.", "The gap in r²SCAN is typically 20 to 30% too narrow, by our tests."], "caution": "The crystal's structure or ground state is in some doubt; see the notes after the results.", "values": {"surface_energy_J_per_m2": 0.44, "ionisation_energy_eV": 2.44, "electron_affinity_eV": 1.15, "ionisation_energy_hse06_eV": 3.01, "electron_affinity_hse06_eV": 0.78, "gap_at_face_eV": 1.15, "filled_surface_states_above_valence_top_eV": 0.15, "tensile_surface_stress_averaged_over_directions_N_per_m": 0.3, "outer_atoms_move_out_from_slab_middle_A": {"K": -0.27}}, "structure": {"cell": {"a": 3.614, "b": 7.143, "c": 9.363}, "sites": [["K", "4i", 0, 0, 0.3085], ["Pd", "2b", 0, 0.5, 0.5], ["S", "4g", 0, 0.2172, 0]], "relaxed_in": "r²SCAN", "starting_structure": "a calculated one from the Materials Project", "slab": {"atoms": 25, "thickness_A": 23.4, "surface_cell": {"a": 3.61, "b": 7.14, "gamma": 90.0}}}, "ground_state": {"method": "r²SCAN", "program": "dft", "energy_above_hull_meV_per_atom": 0, "magnetic_order": "none"}, "notes_on_the_results": {"notes": ["The remaining notes are on the crystal's structure and ground state.", "Learned potentials relaxed some other structures of this formula and put them higher, and DFT didn't calculate them, so one may still be lower."]}, "run_times": {"this_property": ["The learned potential PET-OMat, first guess at the structure, which DFT may not use (5 atoms): 10 s on 4 vCPUs (AMD EPYC).", "The learned potential PET-OMat, screening and relaxations of candidate slabs, 3 runs (at most 128 atoms): from 34 s (1 face) to 1.7 min (13 faces) on 16 vCPUs (AMD EPYC), summing to 2.9 min.", "r²SCAN relaxation in a fixed cell, 5 runs (cell with vacuum): from 11 s (20 atoms, 15 k-points, 2 steps) to 24 s (30 atoms, 21 k-points, 5 steps) on 16 vCPUs (AMD EPYC), summing to 72 s.", "r²SCAN relaxation in a fixed cell (15 atoms, 15 k-points, cell with vacuum, 5 steps): 24 s on 4 vCPUs (AMD EPYC).", "r²SCAN single point, 10 runs: from 6 s (5 atoms, 108 k-points) to 24 s (20 atoms, 24 k-points, cell with vacuum) on 4 vCPUs (AMD EPYC), summing to 2.5 min.", "r²SCAN single point, 2 runs (cell with vacuum): 9 s (20 atoms, 36 k-points) and 15 s (30 atoms, 24 k-points) on 16 vCPUs (AMD EPYC).", "r²SCAN single point with band energies, 3 runs (cell with vacuum): from 21 s (25 atoms, 18 k-points, bands at 26 k-points) to 32 s (30 atoms, 24 k-points, bands at 21 k-points) on 16 vCPUs (AMD EPYC), summing to 81 s.", "r²SCAN single point with band energies, 2 runs (5 atoms, bands at 1 k-point): 7 s (81 k-points) and 8 s (135 k-points) on 4 vCPUs (AMD EPYC).", "HSE06 single point with band energies (5 atoms, 135 k-points, bands at 7 k-points): 10 s on 16 vCPUs (AMD EPYC).", "HSE06 single point, 3 runs (cell with vacuum): from 16 s (15 atoms, 8 k-points) to 39 s (20 atoms, 10 k-points) on 16 vCPUs (AMD EPYC), summing to 75 s.", "Together these used 2.2 vCPU-hours.", "These runs were for 3 cuts of its faces together."]}}